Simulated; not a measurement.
{"formula": "BaPd3Cu2", "space_group": "P6/mmm", "property": "surface energy and work function", "of": {"face": "(1 0 -1 0)", "terminations": ["Cu, with 2 Pd at 0.80 Å beneath it as cut", "BaPd, with Cu at 1.61 Å beneath it as cut"]}, "method": {"name": "r²SCAN on a slab", "program": "dft", "known_error": "In our r²SCAN tests, work functions were 0.2 eV too low on average and up to 0.7 (37 faces of 16 crystals), and five elements' mean surface energies within 21% of measurement; compounds' are untested."}, "notes": ["The surface stress is rough: in our test on one face of a metal, it went from 0.8 to 1.9 N/m with the mesh and the thickness.", "The slab's two sides differ, so its energy and stress are their means, and any pair of numbers is in the order of the terminations.", "The slab is bare and stoichiometric. A learned potential (PET-OMat) chose its cut and starting positions, from which r²SCAN relaxed it, with its middle held. A reconstruction may have been missed, and no other thickness was tried."], "values": {"mean_surface_energy_J_per_m2": 1.32, "work_function_eV": [5.04, 2.84], "mean_tensile_surface_stress_averaged_over_directions_N_per_m": 1.0, "outer_atoms_move_out_from_slab_middle_A": [{"Cu": -0.19}, {"Ba": -0.05, "Pd": -0.05}]}, "structure": {"cell": {"a": 5.571, "c": 4.048}, "sites": [["Ba", "1a", 0, 0, 0], ["Pd", "3g", 0.5, 0, 0.5], ["Cu", "2c", "1/3", "2/3", 0]], "relaxed_in": "r²SCAN", "starting_structure": "a calculated one from the Alexandria database", "slab": {"atoms": 18, "thickness_A": 14.5, "surface_cell": {"a": 4.05, "b": 5.57, "gamma": 90.0}}}, "ground_state": {"method": "r²SCAN", "program": "dft", "energy_above_hull_meV_per_atom": 0, "magnetic_order": "none"}, "notes_on_the_results": {"notes": ["The cut breaks 17.7 Ba–Pd (3.44 Å), 13.3 Ba–Cu (3.22 Å), 8.9 Pd–Cu (2.59 Å), 8.9 Pd–Pd (2.79 Å) and 4.4 Cu–Cu (3.22 Å) bonds per nm², for the two new faces together.", "Another cut of this face gives 1.21 J/m²."]}, "run_times": {"this_property": ["The learned potential PET-OMat, first guess at the structure, which DFT may not use (6 atoms): 8 s on 4 vCPUs (AMD EPYC).", "The learned potential PET-OMat, screening and relaxations of candidate slabs, 3 runs (at most 112 atoms): from 35 s (1 face) to 2.8 min (12 faces) on 16 vCPUs (Intel Xeon), summing to 4.4 min.", "r²SCAN relaxation in a fixed cell, 7 runs (cell with vacuum): from 32 s (24 atoms, 49 k-points, 4 steps) to 10 min (60 atoms, 24 k-points, 5 steps) on 16 vCPUs (Intel Xeon), summing to 22 min.", "r²SCAN single point, 10 runs: from 38 s (12 atoms, 896 k-points) to 4.7 min (60 atoms, 48 k-points, cell with vacuum) on 16 vCPUs, summing to 18 min.", "r²SCAN single point, 3 runs (6 atoms): from 20 s (1,700 k-points) to 1.8 min (2,100 k-points) on 4 vCPUs (Intel Xeon), summing to 3.9 min.", "Together these used 12 vCPU-hours.", "These runs were for 7 cuts of its faces together."]}}